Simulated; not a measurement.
{"formula": "SnSb2Te4", "space_group": "R-3m", "property": "Mössbauer parameters", "of": {"nucleus": "119Sn"}, "method": {"name": "r²SCAN+rVV10", "program": "dft", "known_error": "In our tests its isomer shifts missed 27 measured ones by 0.12 mm/s on average, and its splittings were typically a quarter off, and too large for tin(II)."}, "notes": ["The parameters are for atoms at rest. The splitting has the sign of eQVzz, for the excited nucleus's tabulated quadrupole moment Q of −132 mb (Stone, IAEA, INDC(NDS)-0833, 2021).", "The isomer shift is against CaSnO₃ or SnO₂, from the density at the nucleus by a straight line that is fitted to measured shifts. How well it ranks similar crystals hasn't been tested.", "Spin–orbit coupling is left out, which can move the gradients at and beside Sn, Sb and Te. In our tests it moved some heavy elements' by next to nothing, and Bi's in Bi₂Se₃ by over half.", "The remaining notes are on the crystal's structure and ground state.", "Without spin–orbit coupling, a narrow gap in r²SCAN+rVV10 of a compound of Sb, Te, Hg or Tl can be too wide as well as too narrow.", "With spin–orbit coupling a gap in r²SCAN+rVV10 is usually too narrow, so it needn't be nearer the real one than the gap without."], "structure": {"cell": {"a": 4.337, "c": 41.914}, "sites": [["Sn", "3a", 0, 0, 0], ["Sb", "6c", 0, 0, 0.4254], ["Te", "6c", 0, 0, 0.1317], ["Te", "6c", 0, 0, 0.2884]], "relaxed_in": "r²SCAN+rVV10", "starting_structure": "a calculated one from the Materials Project"}, "values": {"sites": {"Sn": {"isomer_shift_mm_per_s": 3.44, "quadrupole_splitting_mm_per_s": -0.02, "Vzz_1e21_V_per_m2": 0.27, "asymmetry": 0, "Vzz_axis": "along c"}}}, "ground_state": {"method": "r²SCAN+rVV10", "program": "dft", "energy_above_hull_meV_per_atom": 1, "magnetic_order": "none"}, "notes_on_the_results": {"notes": ["By Löwdin's projections, Sn's valence shell holds 1.86 s and 2.00 p electrons, of which the p orbital along the axis of Vzz holds 0.67 electrons, and the two across it 0.66 each on average. These counts move charge from anions to cations, so they compare only between sites with like neighbours, and to about 0.03 electron. So small an imbalance says little about the gradient. In a few test crystals an s electron was worth about +3.6 mm/s of shift, and a p electron −0.4."]}, "run_times": {"this_property": ["r²SCAN+rVV10 single point with electric field gradients (7 atoms, 196 k-points): 19 s on 4 vCPUs (AMD EPYC).", "r²SCAN+rVV10 single point (7 atoms, 196 k-points): 25 s on 4 vCPUs (Intel Xeon).", "Together these used 2.9 vCPU-minutes."]}}